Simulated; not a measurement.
{"formula": "Mg3MoN4", "space_group": "Pmn2_1", "property": "Seebeck coefficient against doping and temperature", "of": {"carriers": "electrons"}, "method": {"name": "Boltzmann equation at a constant relaxation time, on HSE06's bands with spin–orbit coupling, as our own script fitted them to its levels and r²SCAN's", "program": "The DFT code and BoltzTraP2 26.3.1"}, "notes": ["BoltzTraP2 interpolated the bands from 192 k-points that symmetry leaves distinct, and misses further points near the edges by about 1 meV.", "Each mass is that of one parabolic band with as many electrons and the same conductivity or Seebeck coefficient.", "The values without an axis are for grains of all orientations side by side.", "While one sign of carrier conducts, the coefficient depends on how the relaxation time changes with energy, and not on its length. The second set of values has scattering in proportion to the density of states, which in doped crystals missed measurements by more, nearly always falling short, and sometimes had the wrong sign.", "Doping only moves the Fermi level in the static crystal's bands, which is crude at 10²¹ per cm³. Phonon drag and polarons are left out, and whether the crystal can be so doped or so heated isn't calculated.", "The remaining notes are on the crystal's structure and ground state.", "The gap in r²SCAN is typically 20 to 30% too narrow, by our tests."], "caution": "Some of these results are doubtful; see the notes after them.", "values": {"net_doping_per_cm3": [1e+18, 1e+19, 1e+20, 1e+21], "seebeck_coefficient_microvolt_per_K": {"300 K": [-738, -540, -344, -158], "600 K": [-805, -606, -408, -210], "900 K": [-829, -630, -432, -232]}, "seebeck_coefficient_with_scattering_by_density_of_states_microvolt_per_K": {"300 K": [-648, -450, -263, -117], "600 K": [-759, -561, -364, -177], "900 K": [-801, -603, -405, -209]}, "seebeck_coefficient_by_axis_microvolt_per_K": {"a": {"300 K": [-729, -531, -334, -144], "600 K": [-787, -588, -390, -191], "900 K": [-811, -612, -414, -213]}, "b": {"300 K": [-739, -541, -349, -187], "600 K": [-845, -646, -448, -254], "900 K": [-864, -666, -467, -267]}, "c": {"300 K": [-749, -551, -354, -167], "600 K": [-812, -614, -415, -217], "900 K": [-834, -636, -437, -237]}}, "conductivity_over_relaxation_time_1e18_per_ohm_m_s": {"300 K": [0.008, 0.08, 0.79, 7.6], "600 K": [0.0067, 0.067, 0.66, 6.4], "900 K": [0.0054, 0.054, 0.54, 5.1]}, "conductivity_over_relaxation_time_by_axis_1e18_per_ohm_m_s": {"a": {"300 K": [0.012, 0.12, 1.2, 11], "600 K": [0.0091, 0.091, 0.9, 8.4], "900 K": [0.0068, 0.068, 0.67, 6.3]}, "b": {"300 K": [0.0024, 0.024, 0.23, 2.2], "600 K": [0.0024, 0.024, 0.24, 2.5], "900 K": [0.0024, 0.024, 0.24, 2.4]}, "c": {"300 K": [0.0094, 0.094, 0.94, 9.4], "600 K": [0.0085, 0.085, 0.85, 8.2], "900 K": [0.0071, 0.071, 0.71, 6.8]}}, "fermi_level_above_the_conduction_band_bottom_eV": {"300 K": [-0.15, -0.09, -0.03, 0.05], "600 K": [-0.36, -0.24, -0.12, 0.01], "900 K": [-0.6, -0.42, -0.24, -0.05]}, "conductivity_mass_in_electron_masses": {"300 K": [3.5, 3.5, 3.6, 3.7], "600 K": [4.2, 4.2, 4.2, 4.4], "900 K": [5.2, 5.2, 5.2, 5.5]}, "seebeck_mass_in_electron_masses": {"300 K": [6.6, 6.6, 6.7, 6.6], "600 K": [5.6, 5.6, 5.5, 5.3], "900 K": [4.5, 4.5, 4.4, 4.2]}, "highest_power_factor_over_relaxation_time_1e10_W_per_m_K2_s": {"300 K": 19, "600 K": 28, "900 K": 28}, "doping_at_that_power_factor_per_cm3": {"300 K": 1e+21, "600 K": 1e+21, "900 K": 1e+21}, "seebeck_coefficient_at_that_power_factor_microvolt_per_K": {"300 K": -161, "600 K": -210, "900 K": -232}, "gap_of_these_bands_eV": 4.24}, "structure": {"cell": {"a": 6.726, "b": 5.816, "c": 5.229}, "sites": [["Mg", "2a", 0, 0.1612, 0], ["Mg", "4b", 0.2476, 0.3309, 0.4993], ["Mo", "2a", 0, 0.8293, 0.4906], ["N", "2a", 0, 0.1351, 0.5969], ["N", "2a", 0, 0.8266, 0.1381], ["N", "4b", 0.2305, 0.6774, 0.5976]], "relaxed_in": "r²SCAN", "starting_structure": "a calculated one from the Materials Project"}, "ground_state": {"method": "r²SCAN", "program": "dft", "energy_above_hull_meV_per_atom": 0, "magnetic_order": "none"}, "notes_on_the_results": {"notes": ["The bands are r²SCAN's, corrected by a fit to HSE06's own levels at 40 k-points. Near the edges the fit misses a point that is left out of it by about 4 meV, on average.", "The bands have a gap of 4.24 eV, against a gap of 3.44 eV in r²SCAN with spin–orbit coupling.", "Within 0.3 eV of their bottom, the conduction bands have minima at the zone-boundary point k = (0.5, 0, 0.5) (one valley), at the zone-boundary point k = (0.5, 0.5, 0.5) (one valley, 0.02 eV higher), at the zone-boundary point k = (0.5, 0.5, 0.5) (one valley, 0.03 eV higher) and at the zone-boundary point k = (0.5, 0, 0.5) (one valley, 0.03 eV higher). Here k is in the reciprocal axes of the conventional cell. Valleys with a barrier of under 15 meV between them count as one.", "The highest power factor is sought among the dopings of 10¹⁷ to 10²¹ per cm³ that give the coefficient the carriers' own sign, and leave the Fermi level within 0.5 eV of the gap. At 600 and 900 K it is still rising at one of those limits.", "The remaining notes are on the crystal's structure and ground state.", "Learned potentials relaxed some other structures of this formula and put them higher, and DFT didn't calculate them, so one may still be lower."], "on_the_method": {"known_error": "In our only tests with gaps over 1 eV in r²SCAN, on three oxides and TiCoSb, whose gaps reach 2.2 eV, it fell short of all 14 measured coefficients, typically by a third."}}, "run_times": {"this_property": ["r²SCAN+SOC single point with band energies, 6 runs (16 atoms, 48 k-points): from 13 s (bands at 6 k-points) to 36 s (bands at 77 k-points) on 16 vCPUs (AMD EPYC), summing to 2.5 min.", "Gaussian-process model of a hybrid's correction to the bands, 3 runs: 2 to 3 s each on 4 vCPUs, summing to 7 s.", "HSE06+SOC single point with band energies, 2 runs (16 atoms, 24 k-points, light settings): 3.2 min (bands at 12 k-points) and 4.5 min (bands at 18 k-points) on 16 vCPUs (AMD EPYC).", "BoltzTraP2, band interpolation and Boltzmann transport (16 atoms, 32 bands, 192 irreducible k-points): 14 s on 4 vCPUs (Intel Xeon).", "BoltzTraP2, band interpolation and search for valleys (16 atoms, 32 bands, 192 irreducible k-points): 5 s on 4 vCPUs (Intel Xeon).", "Together these used 2.8 vCPU-hours."]}}